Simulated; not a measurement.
{"formula": "Na2SiO3", "space_group": "Cmc2_1", "property": "refractive index and optical absorption", "method": {"name": "r²SCAN by independent particles, moved to HSE06's gap, without excitons, local fields, phonons or spin–orbit coupling", "program": "dft", "known_error": "In our tests on 54 crystals with direct gaps over 1.2 eV, it missed the refractive index measured below the gap by 3% on average, while Abbe numbers were about a quarter too high, and absorption near the edge was often only half the measured."}, "notes": ["The remaining notes are on the crystal's structure and ground state.", "The gap in r²SCAN is typically 20 to 30% too narrow, by our tests."], "values": {"refractive_index_at_long_wavelengths": 1.51, "electronic_permittivity": 2.29, "refractive_index_at_589_nm": 1.53, "refractive_index_at_589_nm_by_polarisation": {"along a": 1.53, "along b": 1.53, "along c": 1.52}, "birefringence_at_long_wavelengths": 0.013, "birefringence_at_589_nm": 0.014, "abbe_number": 64, "onset_of_direct_absorption_at_1_per_μm_eV": 6.53, "onset_above_band_gap_eV": 0.78, "onset_of_direct_absorption_at_10_per_μm_eV": 7.37, "direct_absorption_at_589_nm_per_μm": 0, "efficiency_of_an_ideal_solar_cell_0.5_μm_thick_by_direct_absorption_percent": 0.0}, "measured": ["Measured: refractive index 1.52 (at 589 nm).", "Measured: refractive index 1.52 (orthorhombic, single listed value).", "Measured: refractive index 1.52 (298 K, solid)."], "structure": {"cell": {"a": 10.514, "b": 6.064, "c": 4.795}, "sites": [["Na", "8b", 0.1654, 0.1616, 0], ["Si", "4a", 0, 0.3418, 0.4611], ["O", "4a", 0, 0.4138, 0.1223], ["O", "8b", 0.1299, 0.2116, 0.5179]], "relaxed_in": "r²SCAN", "starting_structure": "a measured one from the Crystallography Open Database"}, "ground_state": {"method": "r²SCAN", "program": "dft", "energy_above_hull_meV_per_atom": 0, "magnetic_order": "none"}, "notes_on_the_results": {"notes": ["Every transition is moved up by 1.13 eV, which makes the least direct gap 6.06 eV, as in HSE06. The band gap in HSE06 is 5.75 eV, and without phonons nothing is absorbed between the two.", "The transition across r²SCAN's least direct gap, at Γ, is weak: its Kane energy 2|p|²/m is 0.43 eV, as a mean over polarisations (1.3 along a, 0.00 along b and 0.00 along c). The first transition at that point whose mean Kane energy is 1 eV or more lies 0.49 eV higher.", "Direct absorption that is under 1 per μm, but can still matter in a thick piece, begins at the least direct gap of 6.06 eV.", "Some polarisation reaches 1 per μm at 6.09 eV, and at 6.75 eV all of them do, a spread of 0.66 eV. By axis, it is first reached at 6.09 eV along a, 6.75 eV along b and 6.54 eV along c.", "The onsets share the error of HSE06's gap. In our tests on crystals other than halides to which it gave 4 to 6 eV, HSE06 missed 14 measured band gaps by 0.4 eV on average, nearly always too narrow, and 28 edges of absorption by as much, either way."]}, "run_times": {"this_property": ["HSE06 single point with band energies (12 atoms, 36 k-points, bands at 5 k-points): 13 s on 16 vCPUs (AMD EPYC).", "r²SCAN single point with independent-particle optics, 2 runs (12 atoms, 120 k-points): 6 s (1 k-point for the optics, 23 empty bands) and 53 s (35 empty bands) on 4 vCPUs (AMD EPYC).", "Together these used 7.4 vCPU-minutes."]}}